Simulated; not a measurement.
{"subject": "a clean grain boundary", "material": "Ta (bcc)", "boundary": "Σ25 (710)[001] symmetric tilt boundary", "method": "Plane-wave PAW DFT in our DFT code, at 0 K, without vibrations or spin–orbit coupling. The cell is a periodic bicrystal of 52 atoms, with two equivalent boundaries about 12 Å apart. r²SCAN relaxed its atoms (to 0.01 eV/Å, from a shaken start in place of the program's test for saddles) and its third vector, with the other two held at r²SCAN's bulk lattice. The boundary's energy is the bicrystal's excess over the perfect crystal, on the same k-points in the plane. The work of separation is the energy to part one boundary into two faces in the same repeat, so it has no plastic work and no larger reconstruction. The faces are as the cut leaves them, and may keep part of the boundary. r²SCAN relaxed the faces on a coarser mesh, and their energy is on the bicrystal's. The values in PBEsol and RPBE are single points on r²SCAN's structures, scaled evenly to each method's own bulk volume. The bicrystal's mesh has 88 k-points, a Gaussian smearing of 0.15 eV is extrapolated to none, and the smooth cutoff's middle is 450 eV in r²SCAN, 450 eV in PBEsol and 450 eV in RPBE. The search for lower electronic states was on for these energies.", "search": "Potentials only proposed the structures. 4,767 trials, many with annealing, varied the grains' slide and the boundary's number of atoms, in repeats of up to 2 coincidence cells. Most ran on the learned potential NEP89, and the learned potential PET-MAD ranked the best. The first two searches, which were independent, did not end on the same energy. r²SCAN relaxed 5 candidates, and this is the lowest that ended soundly, or the simplest within 0.003 J/m² plus 0.7% of it. The cut is the weakest that the potential found among 36 flat and wavy ones, with the two weakest compared in r²SCAN.", "lab_check": "This sort missed its lab check, of clean boundaries in metals. The median of three of our higher-energy boundaries stood for a polycrystal. The energies were measured hot, and ours are at 0 K. Works of separation are unchecked.", "our_tests": "These are of samples from all our crystals. Of 62 boundaries searched again, about three times as long and from other seeds, 4 fell by 3 to 5% in energy and no other by over 1%. In 30, grains 1.7 times as thick changed the energy by 1.3% on average (at most 6.5%), and the excess volume by 0.03 Å (10% of its mean). Relaxing 13 again, with no symmetry and the program's own tolerances and test for saddles, left 12 within 0.5%, while one grain of the other transformed. On six, VASP's r²SCAN was within 3% of our DFT code's in the work of separation, and in the energy within 4%, or 0.003 J/m² for a twin of 0.02.", "geometry": {"relation": "The upper grain is the lower one turned by 180° about the boundary's normal.", "disorientation_deg": 16.3, "lower_grain's_directions": {"x": "[001]", "y": "[1-70]"}, "r²SCAN_lattice_constants_A": [3.305, 3.305, 3.305], "in_series": ["symmetric tilt about [001], at 16.3° (the tilt angle, which is 0° on (100))"]}, "boundary_energy_J_m2": {"r²SCAN": 1.182, "PBEsol": 1.19, "RPBE": 1.09}, "work_of_separation_J_m2": {"r²SCAN": 4.37, "PBEsol": 4.54, "RPBE": 3.75}, "agreement": "The methods agree on the sign of the boundary's energy, and span 8% of r²SCAN's value. The methods agree on the sign of the work of separation, and span 18% of r²SCAN's value.", "r²SCAN_plain_faces": {"about": "r²SCAN relaxed the perfect crystal's slab, 14 Å thick or more and in its smallest repeat, at the flat cut on this plane that the potential found weakest. Where the grains' planes differ, it's the mean of their two slabs. The work to those faces is the work of that cleaving less the boundary's energy.", "work_of_cleaving_the_perfect_crystal_J_m2": 5.55, "work_of_separation_to_those_faces_J_m2": 4.37}, "r²SCAN_form": {"about": "A bond joins atoms within 3.99 Å. An atom is disturbed if its nearest shells, of twelve or more atoms, lie, as a root mean square, over a tenth of the shortest bond from their places in either grain. A hole's radius is the distance from its middle to the nearest nucleus. Counts are for one boundary.", "excess_volume_A3_per_A2": 0.15, "repeat_in_coincidence_cells": 1, "repeat's_area_A2": 38.6, "the_boundary's_plane_is": "a mirror", "disturbed_atoms_per_nm2": 18.1, "net_bonds_missing_per_nm2": 7.8, "bonds_cut_in_separation_per_nm2": 49.2, "shortest_distances_A": {"bicrystal": {"Ta–Ta": 2.63}, "bulk": {"Ta–Ta": 2.86}}, "roomiest_hole's_radius_A": {"bicrystal": 2.44, "bulk": 1.85}}, "r²SCAN_sites": {"about": "The 11 most disturbed of the boundary's unlike sites, and then the bulk's.", "columns": ["element", "height_over_the_boundary_A", "in_each_repeat", "bonds", "shortest_bond_A", "mean_bond_A", "voronoi_volume_A3", "bader_charge_e"], "rows": [["Ta", 1.32, 2, 12, 2.63, 3.0, 18.5, -0.21], ["Ta", 0.0, 1, 15, 2.96, 3.23, 21.4, 0.18], ["Ta", 0.0, 1, 13, 2.81, 2.98, 17.4, 0.0], ["Ta", 2.35, 2, 13, 2.72, 3.05, 18.6, -0.05], ["Ta", 0.0, 1, 14, 2.82, 3.06, 18.0, -0.01], ["Ta", 1.67, 2, 14, 2.82, 3.09, 18.8, 0.04], ["Ta", 1.63, 2, 14, 2.77, 3.04, 17.7, -0.02], ["Ta", 3.04, 2, 14, 2.81, 3.04, 17.8, 0.03], ["Ta", 3.71, 2, 14, 2.76, 3.08, 18.1, 0.02], ["Ta", 3.32, 2, 14, 2.77, 3.06, 18.2, 0.01], ["Ta", 4.29, 2, 14, 2.85, 3.05, 18.1, 0.06], ["Ta", "bulk", null, 14, 2.86, 3.05, 18.0, 0.0]]}, "r²SCAN_other_forms": [{"repeat_in_coincidence_cells": 2, "boundary_energy_J_m2": 1.288, "excess_volume_A3_per_A2": 0.14}], "r²SCAN_structure": {"about": "The relaxed bicrystal, in Cartesian Å. One boundary lies at z = 12.30, and the other at about 0.", "cell": [[3.305, 0.0, 0.0], [-1.652, 11.684, 0.0], [0.0, 0.0, 24.6]], "atoms": ["Ta 1.65 7.54 0.00", "Ta 1.65 10.84 0.00", "Ta 1.65 4.17 0.00", "Ta 1.65 1.08 1.32", "Ta 0.00 9.25 1.63", "Ta 0.00 5.97 1.67", "Ta 0.00 2.97 2.35", "Ta 1.65 11.17 3.04", "Ta 1.65 7.82 3.32", "Ta 1.65 4.71 3.71", "Ta 1.65 1.45 4.29", "Ta 0.00 9.74 4.81", "Ta 0.00 6.51 5.20", "Ta 0.00 3.33 5.64", "Ta 0.00 0.00 6.15", "Ta 1.65 8.35 6.66", "Ta 1.65 5.17 7.10", "Ta 1.65 1.94 7.49", "Ta 0.00 10.23 8.01", "Ta 0.00 6.98 8.59", "Ta 0.00 3.87 8.98", "Ta 0.00 0.51 9.26", "Ta 1.65 8.71 9.95", "Ta 1.65 5.71 10.63", "Ta 1.65 2.43 10.67", "Ta 0.00 10.61 10.98", "Ta 0.00 7.51 12.30", "Ta 0.00 4.15 12.30", "Ta 0.00 0.85 12.30", "Ta 0.00 10.61 13.62", "Ta 1.65 2.43 13.93", "Ta 1.65 5.71 13.97", "Ta 1.65 8.71 14.65", "Ta 0.00 0.51 15.34", "Ta 0.00 3.87 15.62", "Ta 0.00 6.98 16.01", "Ta 0.00 10.23 16.59", "Ta 1.65 1.94 17.11", "Ta 1.65 5.17 17.50", "Ta 1.65 8.35 17.94", "Ta 0.00 0.00 18.45", "Ta 0.00 3.33 18.96", "Ta 0.00 6.51 19.40", "Ta 0.00 9.74 19.79", "Ta 1.65 1.45 20.31", "Ta 1.65 4.71 20.89", "Ta 1.65 7.82 21.28", "Ta 1.65 11.17 21.56", "Ta 0.00 2.97 22.25", "Ta 0.00 5.97 22.93", "Ta 0.00 9.25 22.97", "Ta 1.65 1.08 23.28"]}, "run_times": ["search for the boundary's low forms, on the learned potential NEP89 (in LAMMPS) and the learned potential PET-MAD, 4 runs: 363 to 836 s each on 16 vCPUs (AMD EPYC, Intel Xeon).", "r²SCAN relaxation of the bulk, in our DFT code (1 atoms): 16 s on 16 vCPUs (AMD EPYC).", "r²SCAN relaxation of one form of the boundary, with single points of it and of the perfect crystal, in our DFT code, 5 runs (52 to 106 atoms): 213 to 1,796 s each on 16 vCPUs (AMD EPYC, AMD EPYC 9755, AMD EPYC 9R45, Intel Xeon 6975P-C).", "r²SCAN single points of the bicrystal and the perfect crystal, in our DFT code (52 atoms): 1,366 s on 16 vCPUs (AMD EPYC).", "search for the weakest cut, on the learned potential PET-MAD (52 atoms): 38 s on 16 vCPUs (AMD EPYC).", "r²SCAN relaxation and single point of the cleaved cell, in our DFT code, 3 runs (30 to 52 atoms): 459 to 3,637 s each on 16 vCPUs (AMD EPYC, AMD EPYC 9R45, Intel Xeon).", "PBEsol relaxation of the bulk, in our DFT code (1 atoms): 15 s on 16 vCPUs (AMD EPYC).", "PBEsol single points of the bicrystal and the perfect crystal, in our DFT code (52 atoms): 886 s on 16 vCPUs (Intel Xeon).", "PBEsol single point of the cleaved cell, in our DFT code (52 atoms): 1,283 s on 16 vCPUs (Intel Xeon).", "RPBE relaxation of the bulk, in our DFT code (1 atoms): 19 s on 16 vCPUs (AMD EPYC).", "RPBE single points of the bicrystal and the perfect crystal, in our DFT code (52 atoms): 2,522 s on 16 vCPUs (Intel Xeon).", "RPBE single point of the cleaved cell, in our DFT code (52 atoms): 2,386 s on 16 vCPUs (Intel Xeon).", "r²SCAN single points of the bicrystal and the perfect crystal, in our DFT code (106 atoms): 1,631 s on 32 vCPUs (Intel Xeon).", "search for the perfect crystal's weakest flat cut, on the learned potential PET-MAD (30 atoms): 21 s on 8 vCPUs (AMD EPYC)."]}